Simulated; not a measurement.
{"formula": "C14H7N3O6", "space_group": "P2/c", "property": "relaxed structure and formation energy", "method": {"name": "r²SCAN+rVV10", "program": "dft", "known_error": "On molecular and organic crystals with hydrogen in our tests, none with a Hubbard U, it put 14 formation energies 0.1 eV per atom below their measured enthalpies, and made volumes 5% too small, on average. Its competing phases and elements may have used any of our builds. Put on one zero, their energies agreed within 0.13 meV per atom in nine of ten, but about one magnetic run in fifty ended in another state."}, "notes": ["A learned potential took the relaxation's first steps, and DFT finished it. No distortion of lower symmetry was looked for, except any that an order of spins or orbitals brings, so the crystal may be unstable against one.", "The hull is built from a list of measured and predicted phases of these elements, in the same method. Most of those were relaxed by a learned potential and then loosely by DFT, which in a few left the potential's cell as it was.", "The formation energy leaves out zero-point energy, which matters with so much hydrogen.", "The cohesive energy is relative to free atoms, and not to free molecules.", "An organic compound can lie far above the hull and still keep, since its bonds change only over high barriers.", "The groups are judged by their atoms' distances, and leave out bonds to metals.", "A label such as C1 counts that element's sites, in the structure's order.", "The formation energy is relative to graphite, H₂ molecules, O₂ molecules and N₂ molecules.", "Our list of phases has no other structure of this formula, so none was compared.", "In a crystal of molecules, the gap in r²SCAN+rVV10 was typically 35 to 45% narrower than by G₀W₀ in our tests."], "structure": {"cell": {"a": 5.013, "b": 12.492, "c": 10.428, "beta": 106.83}, "sites": [["C", "2e", 0, 0.0124, 0.25], ["C", "2e", 0, 0.7894, 0.25], ["C", "4g", 0.0823, 0.49, 0.2063], ["C", "4g", 0.0844, 0.3003, 0.2074], ["C", "4g", 0.1458, 0.1882, 0.181], ["C", "4g", 0.1692, 0.3944, 0.1617], ["C", "4g", 0.2281, 0.1529, 0.8238], ["C", "4g", 0.2354, 0.042, 0.8246], ["H", "2e", 0, 0.7031, 0.25], ["H", "4g", 0.1475, 0.435, 0.6724], ["H", "4g", 0.2989, 0.3939, 0.0946], ["H", "4g", 0.4183, -0.0016, 0.8811], ["O", "4g", 0.29, 0.1528, 0.1159], ["O", "4g", 0.3193, 0.1596, 0.5406], ["O", "4g", 0.4608, 0.3097, 0.9044], ["N", "2e", 0, 0.1254, 0.25], ["N", "4g", 0.4742, 0.2118, 0.9024]], "relaxed_in": "r²SCAN+rVV10", "before_relaxation": {"source": "a measured one from the Crystallography Open Database", "space_group": "P2/c", "cell": {"a": 5.094, "b": 12.63, "c": 10.613, "beta": 106.74}, "sites": [["C", "2e", 0, 0.0107, 0.25], ["C", "2e", 0, 0.7902, 0.25], ["C", "4g", 0.0796, 0.4844, 0.2072], ["C", "4g", 0.081, 0.2972, 0.2077], ["C", "4g", 0.1421, 0.1856, 0.1811], ["C", "4g", 0.1657, 0.3901, 0.1631], ["C", "4g", 0.2231, 0.1525, 0.8228], ["C", "4g", 0.2308, 0.0432, 0.8243], ["H", "2e", 0, 0.715, 0.25], ["H", "4g", 0.1319, 0.45, 0.6778], ["H", "4g", 0.2772, 0.3898, 0.1051], ["H", "4g", 0.3885, 0.006, 0.8744], ["O", "4g", 0.2822, 0.1505, 0.1163], ["O", "4g", 0.3304, 0.16, 0.5421], ["O", "4g", 0.4517, 0.3086, 0.9036], ["N", "2e", 0, 0.1237, 0.25], ["N", "4g", 0.4651, 0.2113, 0.9012]]}}, "values": {"formation_energy_eV_per_atom": -0.146, "energy_above_hull_meV_per_atom": 435, "cohesive_energy_eV_per_atom": 5.34, "band_gap_eV": 2.35, "gap_is_direct": false, "least_direct_gap_eV": 2.39, "density_g_per_cm3": 1.66, "volume_Å3_per_atom": 10.42, "magnetic_order": "none", "covalent_groups_of_non_metals_per_formula_unit": {"C14H7N3O6": 1}, "dimensions_of_bonding": 0, "is_polar": false, "nearest_neighbours_Å": {"C–H": 1.08, "C–O": 1.21, "O–N": 1.22, "C–C": 1.38, "C–N": 1.4}, "neighbours": {"C1 and C7": "2 C at 1.38 to 1.39 Å and 1 N at 1.41 to 1.47 Å", "C2, C3, C6 and C8": "1 H at 1.08 Å and 2 C at 1.38 to 1.40 Å (C–C–C 117 to 121°)", "C4": "3 C (1 at 1.38, 1 at 1.39 and 1 at 1.48 Å)", "C5": "1 O at 1.21 Å, 1 N at 1.40 Å and 1 C at 1.48 Å", "H1, H2, H3 and H4": "1 C at 1.08 Å", "O1": "1 C at 1.21 Å", "O2 and O3": "1 N at 1.22 to 1.23 Å", "N1": "3 C (2 at 1.40 and 1 at 1.41 Å)", "N2": "2 O at 1.22 and 1.23 Å (125° apart) and 1 C at 1.47 Å"}, "lowest_mixture_of_other_formulas": [{"formula": "C", "share_of_atoms": 0.35}, {"formula": "NH4HCO3", "space_group": "Pccn", "share_of_atoms": 0.333, "formation_energy_eV_per_atom": -0.965, "structure_is_from": "the Materials Project"}, {"formula": "C3H3O3N3", "space_group": "C2/c", "share_of_atoms": 0.267, "formation_energy_eV_per_atom": -0.711, "structure_is_from": "the Materials Project"}, {"formula": "CO2", "space_group": "Pa-3", "share_of_atoms": 0.05, "formation_energy_eV_per_atom": -1.384, "structure_is_from": "the Materials Project"}], "energy_above_that_mixture_meV_per_atom": 435}, "measured": ["Measured at 120 K: a = 5.094 Å, b = 12.630 Å, c = 10.613 Å and β = 106.74° (Glidewell et al., Acta Crystallographica C, 2004; COD 2013803). The relaxed volume is 4.4% smaller. In the measured cell, the relaxed fractional coordinates put every atom but H within 0.08 Å of its measured place, and every H within 0.22 Å. A measured place of H is often rough, above all where it was found with X-rays, which hardly see H and put it too near the atom that it is bonded to."], "notes_on_the_results": {"notes": ["The strongest bonds, judged by their lengths, form separate C₁₄H₇O₆N₃ groups, and the shortest contact between those is H–H at 2.13 Å. Between atoms other than H it is O–N at 2.75 Å.", "No moments survive from a start with parallel spins.", "The band gap is indirect, from the zone-boundary point k = (0.5, 0.5, 0) to the zone-boundary point k = (0, 0.5, 0). The least direct gap lies at the zone-boundary point k = (0, 0.5, 0). Here k is in the reciprocal axes of the conventional cell."]}, "run_times": {"relaxation_and_ground_state": ["The learned potential PET-MAD, first guess at the structure, which DFT may not use (60 atoms): 30 s on 4 vCPUs (Intel Xeon).", "r²SCAN+rVV10 single point (60 atoms, 20 k-points, spin-polarised): 9 s on 16 vCPUs (AMD EPYC).", "r²SCAN+rVV10 relaxation, 2 runs (60 atoms): 20 s (20 k-points, 10 steps) and 30 s (81 k-points, 2 steps) on 16 vCPUs.", "r²SCAN+rVV10 single point with band energies, 2 runs (60 atoms, 20 k-points): 15 s (bands at 60 k-points) and 16 s (bands at 31 k-points) on 16 vCPUs.", "Together these used 26 vCPU-minutes."]}}